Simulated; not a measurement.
{"material": "LaGaO₃/KTaO₃ on LaGaO₃(001)", "family": "junctions of perovskite oxides", "design": {"substrate": "LaGaO3", "face": "001", "first": "LaGaO3", "second": "KTaO3"}, "junction": "LaGaO₃/KTaO₃ on LaGaO₃(001)", "structure": "perovskite", "substrate": "LaGaO₃", "face": "(001)", "method": {"program": "dft", "version": "0.2.0 for most permittivities and relaxations of superlattices", "settings": "PAW at 520 eV. Each layer is relaxed in r²SCAN as a strained bulk crystal. Its band edges are those of a dielectric-dependent hybrid, which is PBE0 with its share of exact exchange set once to the inverse of the layer's electronic permittivity in r²SCAN. r²SCAN adds the shifts from a finer k-mesh and from spin–orbit coupling. The potentials at the atoms of an r²SCAN superlattice line up the two layers, whose middles are held while the interfaces relax, and the barriers are the mean of its two interfaces'."}, "check_against_measurements": {"summary": "The barrier for holes was compared with five measured junctions (Schafranek et al., 2011; Treske et al., 2015; Baniecki et al., 2017; Kim et al., 2019; Hoffmann et al., 2026), which are too few for a verdict. Two of the five are photoemission values that their authors think 0.3 and 0.4 eV too small, and two more junctions were left out since laboratories disagree. Its mean error was 0.58 eV in a value, more than the measured values' mean size of 0.34 eV, and 0.43 eV in a change between two junctions, which beats predicting no change (0.73 eV) only through one of the five. Two barriers calculated as 1.1 eV were measured as 0.16 and 0.30 eV, and one calculated as −0.54 eV as 0.15 eV. HSE06, which hadn't been chosen beforehand, did better on the same five, with 0.37 eV in a value and 0.16 eV in a change. The barrier for electrons did worse than predicting no change, with a mean error of 1.2 eV on six junctions, whose values were derived from valence offsets and gaps, or from tunnelling fits that their authors call underestimates (Kim et al., 2017 and 2019; Cho et al., 2021). Alloys and the gaps are unchecked.", "properties": {"barrier for holes": {"bar": "missed, with too few cases, an error in a change of 0.43 eV, against a bar of 0.35 and 0.73 for predicting no change, and an error in a value of 0.58 eV, against a bar of 0.17", "least_change_taken_as_resolved": "0.75 eV"}}, "failed": {"barrier for electrons": "an error in a change of 0.83 eV, against a bar of 0.13 and 0.27 for predicting no change"}}, "warnings": "An alloy is one small ordered cell, the interfaces are undoped, and the atoms don't vibrate. Whether a layer could be grown, or would relax its strain, separate or take another structure, is untested. Each bulk layer keeps a centre of inversion, so a ferroelectric is calculated unpolarised. The superlattice's free planes can polarise. In five junctions with a titanate, barring their moves in the plane changed the r²SCAN line-up by up to 0.05 eV. Relaxed in the DFT code's r²SCAN, eleven alloys' lattice constants lay from 0.1% below to 0.8% above the interpolated ones, so an alloy's strains can be out by that much. Two B cations in equal amounts are in rock-salt order, whose gap may be far from a random alloy's. The layers share an AO plane at one interface and a BO₂ plane at the other, and the barriers are the mean of the two. Those planes leave no charge even where the cations' valences differ, so any electron gas is left out.", "definitions": "The barrier for electrons is the second layer's conduction edge less the first's, and that for holes is the first's valence edge less the second's. Of the four methods, the last is the result, and the only one that the check against measurements speaks of. The substrate only sets the lattice in the plane. Strain is positive under tension, against a lattice that in an alloy is interpolated linearly between calculated ones.", "barriers_from_the_first_layer_into_the_second_eV": {"r²SCAN": {"electrons": -1.949, "holes": 0.233}, "HSE06": {"electrons": -1.967, "holes": 0.179}, "dielectric-dependent hybrid": {"electrons": -1.939, "holes": 0.124}, "that hybrid with spin–orbit coupling": {"electrons": -2.087, "holes": 0.126}}, "calculated_alignment": "staggered (type II)", "layers": [{"material": "LaGaO₃", "is_an_ordered_model_of_an_alloy": false, "strains_along_the_cell_vectors_in_the_plane_percent": [0.0, 0.0], "principal_strains_in_the_plane_percent": [0.0, 0.0], "strain_along_the_growth_percent": -0.03, "mean_bonds_A": {"Ga–O": 1.98}, "mean_B_O_B_angles_degrees": {"in the plane": 159.9, "across the plane": 157.8}, "electronic_permittivity_r2scan": 4.63, "share_of_exact_exchange": 0.216, "orbitals_of_the_edges_r2scan": {"valence": {"O 2p": 0.931, "La 5p": 0.015, "La 5d": 0.041, "La 4f": 0.008}, "conduction": {"O 2s": 0.252, "O 2p": 0.09, "Ga 4s": 0.513, "La 5s": 0.013, "La 6s": 0.073, "La 5d": 0.049, "La 4f": 0.009}}, "gap_eV": {"r²SCAN": 4.402, "HSE06": 5.435, "dielectric-dependent hybrid": 5.822, "that hybrid with spin–orbit coupling": 5.822}, "structure_before_relaxing_A": {"symbols": ["O", "O", "O", "O", "O", "O", "O", "O", "O", "O", "O", "O", "Ga", "Ga", "Ga", "Ga", "La", "La", "La", "La"], "cell": [[5.509, 0.0, 0.0], [0.0, 5.509, 0.0], [0.0, 0.0, 7.79]], "positions": [[1.239525, 1.514975, -0.194773], [3.994025, 1.239525, 0.194773], [1.514975, 4.269475, -0.194773], [4.269475, 3.994025, 0.194773], [0.275418, 0.0, 1.9475], [2.479082, 2.7545, 1.9475], [1.239525, 1.514975, 4.089773], [3.994025, 1.239525, 3.700227], [1.514975, 4.269475, 4.089773], [4.269475, 3.994025, 3.700227], [-0.275418, 0.0, 5.8425], [3.029918, 2.7545, 5.8425], [0.0, 0.0, 0.0], [2.7545, 2.7545, 0.0], [0.0, 0.0, 3.895], [2.7545, 2.7545, 3.895], [2.7545, 0.0, 1.9475], [0.0, 2.7545, 1.9475], [2.7545, 0.0, 5.8425], [0.0, 2.7545, 5.8425]]}, "structure_after_relaxing_A": {"symbols": ["O", "O", "O", "O", "O", "O", "O", "O", "O", "O", "O", "O", "Ga", "Ga", "Ga", "Ga", "La", "La", "La", "La"], "cell": [[5.509, 0.0, 0.0], [0.0, 5.509, 0.0], [0.0, 0.0, 7.788001]], "positions": [[1.243878, 1.513764, 7.500747], [3.998378, 1.240736, 0.287254], [1.510622, 4.268264, 7.500747], [4.265122, 3.995236, 0.287254], [0.379071, 0.049131, 1.947], [2.375429, 2.803631, 1.947], [1.243878, 1.513764, 4.181254], [3.998378, 1.240736, 3.606747], [1.510622, 4.268264, 4.181254], [4.265122, 3.995236, 3.606747], [5.129929, -0.049131, 5.841001], [3.133571, 2.705369, 5.841001], [0.0, 0.0, 0.0], [2.7545, 2.7545, 0.0], [0.0, 0.0, 3.894], [2.7545, 2.7545, 3.894], [2.785178, -0.117727, 1.947], [-0.030678, 2.636773, 1.947], [2.723822, 0.117727, 5.841001], [0.030678, 2.872227, 5.841001]]}}, {"material": "KTaO₃", "is_an_ordered_model_of_an_alloy": false, "strains_along_the_cell_vectors_in_the_plane_percent": [-2.37, -2.37], "principal_strains_in_the_plane_percent": [-2.37, -2.37], "strain_along_the_growth_percent": 0.9, "mean_bonds_A": {"Ta–O": 1.969}, "mean_B_O_B_angles_degrees": {"in the plane": 179.7, "across the plane": 179.9}, "electronic_permittivity_r2scan": 4.85, "share_of_exact_exchange": 0.206, "orbitals_of_the_edges_r2scan": {"valence": {"O 2p": 0.999}, "conduction": {"Ta 5d": 1.0}}, "gap_eV": {"r²SCAN": 2.686, "HSE06": 3.647, "dielectric-dependent hybrid": 4.006, "that hybrid with spin–orbit coupling": 3.861}, "structure_before_relaxing_A": {"symbols": ["O", "O", "O", "O", "O", "O", "O", "O", "O", "O", "O", "O", "Ta", "Ta", "Ta", "Ta", "K", "K", "K", "K"], "cell": [[5.509, 0.0, 0.0], [0.0, 5.509, 0.0], [0.0, 0.0, 8.095902]], "positions": [[1.239525, 1.514975, -0.202408], [3.994025, 1.239525, 0.202408], [1.514975, 4.269475, -0.202408], [4.269475, 3.994025, 0.202408], [0.275436, 0.0, 2.023976], [2.479064, 2.7545, 2.023976], [1.239525, 1.514975, 4.250359], [3.994025, 1.239525, 3.845543], [1.514975, 4.269475, 4.250359], [4.269475, 3.994025, 3.845543], [-0.275436, 0.0, 6.071927], [3.029936, 2.7545, 6.071927], [0.0, 0.0, 0.0], [2.7545, 2.7545, 0.0], [0.0, 0.0, 4.047951], [2.7545, 2.7545, 4.047951], [2.7545, 0.0, 2.023976], [0.0, 2.7545, 2.023976], [2.7545, 0.0, 6.071927], [0.0, 2.7545, 6.071927]]}, "structure_after_relaxing_A": {"symbols": ["O", "O", "O", "O", "O", "O", "O", "O", "O", "O", "O", "O", "Ta", "Ta", "Ta", "Ta", "K", "K", "K", "K"], "cell": [[5.509, 0.0, 0.0], [0.0, 5.509, 0.0], [0.0, 0.0, 8.051858]], "positions": [[1.374094, 1.380402, 8.050856], [4.128594, 1.374098, 0.001003], [1.380406, 4.134902, 8.050856], [4.134906, 4.128598, 0.001003], [0.001052, 0.000181, 2.012965], [2.753448, 2.754681, 2.012965], [1.374094, 1.380402, 4.026932], [4.128594, 1.374098, 4.024926], [1.380406, 4.134902, 4.026932], [4.134906, 4.128598, 4.024926], [5.507948, -0.000181, 6.038894], [2.755552, 2.754319, 6.038894], [0.0, 0.0, 0.0], [2.7545, 2.7545, 0.0], [0.0, 0.0, 4.025929], [2.7545, 2.7545, 4.025929], [2.754632, -6e-06, 2.012965], [-0.000132, 2.754494, 2.012965], [2.754368, 6e-06, 6.038894], [0.000132, 2.754506, 6.038894]]}}], "superlattice": {"thicknesses_A": {"KTaO₃": 22.1, "LaGaO₃": 25.3}, "atoms_held": [1, 3, 6, 8, 11, 14, 17, 20, 23, 26, 29, 31, 34, 36, 39, 42, 45, 48, 51, 53, 56, 59, 63, 66, 70, 73, 76, 79, 82, 85, 89, 92, 95, 98, 102, 105, 108, 111, 115, 118], "structure_before_relaxing_A": {"symbols": ["O", "O", "O", "O", "O", "O", "O", "O", "O", "O", "O", "O", "O", "O", "O", "O", "O", "O", "O", "O", "O", "O", "O", "O", "O", "O", "O", "O", "O", "O", "O", "O", "O", "Ta", "Ta", "Ta", "Ta", "Ta", "Ta", "Ta", "Ta", "Ta", "Ta", "Ta", "K", "K", "K", "K", "K", "K", "K", "K", "K", "K", "K", "O", "O", "O", "O", "O", "O", "O", "O", "O", "O", "O", "O", "O", "O", "O", "O", "O", "O", "O", "O", "O", "O", "O", "O", "O", "O", "O", "O", "O", "O", "O", "O", "O", "O", "O", "O", "O", "O", "O", "Ga", "Ga", "Ga", "Ga", "Ga", "Ga", "Ga", "Ga", "Ga", "Ga", "Ga", "Ga", "Ga", "La", "La", "La", "La", "La", "La", "La", "La", "La", "La", "La", "La", "La"], "cell": [[5.509, 0.0, 0.0], [0.0, 5.509, 0.0], [0.0, 0.0, 47.453613]], "positions": [[1.374094, 1.380402, 47.45261], [1.374094, 1.380402, 8.050856], [1.374094, 1.380402, 16.102714], [4.128594, 1.374098, 8.052861], [4.128594, 1.374098, 16.104719], [1.380406, 4.134902, 47.45261], [1.380406, 4.134902, 8.050856], [1.380406, 4.134902, 16.102714], [4.134906, 4.128598, 8.052861], [4.134906, 4.128598, 16.104719], [0.001052, 0.000181, 2.012965], [0.001052, 0.000181, 10.064823], [0.001052, 0.000181, 18.116681], [2.753448, 2.754681, 2.012965], [2.753448, 2.754681, 10.064823], [2.753448, 2.754681, 18.116681], [1.374094, 1.380402, 4.026932], [1.374094, 1.380402, 12.07879], [1.374094, 1.380402, 20.130648], [4.128594, 1.374098, 4.024926], [4.128594, 1.374098, 12.076784], [4.128594, 1.374098, 20.128642], [1.380406, 4.134902, 4.026932], [1.380406, 4.134902, 12.07879], [1.380406, 4.134902, 20.130648], [4.134906, 4.128598, 4.024926], [4.134906, 4.128598, 12.076784], [4.134906, 4.128598, 20.128642], [5.507948, 5.508819, 6.038894], [5.507948, 5.508819, 14.090752], [2.755552, 2.754319, 6.038894], [2.755552, 2.754319, 14.090752], [2.755552, 2.754319, 22.14261], [0.0, 0.0, -0.0], [0.0, 0.0, 8.051858], [0.0, 0.0, 16.103716], [2.7545, 2.7545, 8.051858], [2.7545, 2.7545, 16.103716], [0.0, 0.0, 4.025929], [0.0, 0.0, 12.077787], [0.0, 0.0, 20.129645], [2.7545, 2.7545, 4.025929], [2.7545, 2.7545, 12.077787], [2.7545, 2.7545, 20.129645], [2.754632, 5.508994, 2.012965], [2.754632, 5.508994, 10.064823], [2.754632, 5.508994, 18.116681], [5.508868, 2.754494, 2.012965], [5.508868, 2.754494, 10.064823], [5.508868, 2.754494, 18.116681], [2.754368, 6e-06, 6.038894], [2.754368, 6e-06, 14.090752], [0.000132, 2.754506, 6.038894], [0.000132, 2.754506, 14.090752], [0.000132, 2.754506, 22.14261], [1.243878, 1.513764, 23.802356], [1.243878, 1.513764, 31.590357], [1.243878, 1.513764, 39.378358], [3.998378, 1.240736, 24.376864], [3.998378, 1.240736, 32.164865], [3.998378, 1.240736, 39.952866], [3.998378, 1.240736, 0.287254], [1.510622, 4.268264, 23.802356], [1.510622, 4.268264, 31.590357], [1.510622, 4.268264, 39.378358], [4.265122, 3.995236, 24.376864], [4.265122, 3.995236, 32.164865], [4.265122, 3.995236, 39.952866], [4.265122, 3.995236, 0.287254], [0.379071, 0.049131, 26.03661], [0.379071, 0.049131, 33.824611], [0.379071, 0.049131, 41.612612], [2.375429, 2.803631, 26.03661], [2.375429, 2.803631, 33.824611], [2.375429, 2.803631, 41.612612], [1.243878, 1.513764, 28.270864], [1.243878, 1.513764, 36.058865], [1.243878, 1.513764, 43.846866], [3.998378, 1.240736, 27.696357], [3.998378, 1.240736, 35.484358], [3.998378, 1.240736, 43.272359], [1.510622, 4.268264, 28.270864], [1.510622, 4.268264, 36.058865], [1.510622, 4.268264, 43.846866], [4.265122, 3.995236, 27.696357], [4.265122, 3.995236, 35.484358], [4.265122, 3.995236, 43.272359], [5.129929, 5.459869, 22.14261], [5.129929, 5.459869, 29.930611], [5.129929, 5.459869, 37.718612], [5.129929, 5.459869, 45.506613], [3.133571, 2.705369, 29.930611], [3.133571, 2.705369, 37.718612], [3.133571, 2.705369, 45.506613], [0.0, 0.0, 24.08961], [0.0, 0.0, 31.877611], [0.0, 0.0, 39.665612], [2.7545, 2.7545, 24.08961], [2.7545, 2.7545, 31.877611], [2.7545, 2.7545, 39.665612], [2.7545, 2.7545, 0.0], [0.0, 0.0, 27.98361], [0.0, 0.0, 35.771611], [0.0, 0.0, 43.559612], [2.7545, 2.7545, 27.98361], [2.7545, 2.7545, 35.771611], [2.7545, 2.7545, 43.559612], [2.785178, 5.391273, 26.03661], [2.785178, 5.391273, 33.824611], [2.785178, 5.391273, 41.612612], [5.478322, 2.636773, 26.03661], [5.478322, 2.636773, 33.824611], [5.478322, 2.636773, 41.612612], [2.723822, 0.117727, 22.14261], [2.723822, 0.117727, 29.930611], [2.723822, 0.117727, 37.718612], [2.723822, 0.117727, 45.506613], [0.030678, 2.872227, 29.930611], [0.030678, 2.872227, 37.718612], [0.030678, 2.872227, 45.506613]]}, "structure_after_relaxing_A": {"symbols": ["O", "O", "O", "O", "O", "O", "O", "O", "O", "O", "O", "O", "O", "O", "O", "O", "O", "O", "O", "O", "O", "O", "O", "O", "O", "O", "O", "O", "O", "O", "O", "O", "O", "Ta", "Ta", "Ta", "Ta", "Ta", "Ta", "Ta", "Ta", "Ta", "Ta", "Ta", "K", "K", "K", "K", "K", "K", "K", "K", "K", "K", "K", "O", "O", "O", "O", "O", "O", "O", "O", "O", "O", "O", "O", "O", "O", "O", "O", "O", "O", "O", "O", "O", "O", "O", "O", "O", "O", "O", "O", "O", "O", "O", "O", "O", "O", "O", "O", "O", "O", "O", "Ga", "Ga", "Ga", "Ga", "Ga", "Ga", "Ga", "Ga", "Ga", "Ga", "Ga", "Ga", "Ga", "La", "La", "La", "La", "La", "La", "La", "La", "La", "La", "La", "La", "La"], "cell": [[5.509, 0.0, 0.0], [0.0, 5.509, 0.0], [0.0, 0.0, 47.453613]], "positions": [[1.406333, 1.364384, 47.198234], [1.374094, 1.380402, 8.050856], [1.385887, 1.360202, 16.087234], [4.128594, 1.374098, 8.052861], [4.139181, 1.378628, 16.116468], [1.349758, 4.127849, 47.188355], [1.380406, 4.134902, 8.050856], [1.365165, 4.114653, 16.089274], [4.134906, 4.128598, 8.052861], [4.122453, 4.133502, 16.106368], [0.081098, 0.006888, 2.013254], [0.001052, 0.000181, 10.064823], [0.033819, -0.013359, 18.114718], [2.681299, 2.768917, 2.036936], [2.753448, 2.754681, 10.064823], [2.716544, 2.754511, 18.112119], [1.368801, 1.382463, 4.056751], [1.374094, 1.380402, 12.07879], [1.235441, 1.508285, 20.177255], [4.135385, 1.380041, 3.999802], [4.128594, 1.374098, 12.076784], [3.938656, 1.169248, 20.117072], [1.371524, 4.147853, 4.060178], [1.380406, 4.134902, 12.07879], [1.588449, 4.33013, 20.274033], [4.136618, 4.146615, 4.002317], [4.134906, 4.128598, 12.076784], [4.299397, 3.95528, 20.06016], [5.493397, 5.514646, 6.047849], [5.507948, 5.508819, 14.090752], [2.765327, 2.758472, 6.051595], [2.755552, 2.754319, 14.090752], [2.878206, 2.732159, 22.074842], [-0.032068, 0.023262, 0.105859], [0.0, 0.0, 8.051858], [0.001282, -0.007795, 16.093959], [2.7545, 2.7545, 8.051858], [2.751208, 2.748076, 16.097073], [0.002839, 0.009386, 4.093159], [0.0, 0.0, 12.077787], [-0.010719, -0.017371, 20.132424], [2.747101, 2.764459, 3.962465], [2.7545, 2.7545, 12.077787], [2.762897, 2.73934, 20.137825], [2.760763, 5.527099, 2.001016], [2.754632, 5.508994, 10.064823], [2.752029, 5.492315, 18.081826], [5.494623, 2.773243, 2.002858], [5.508868, 2.754494, 10.064823], [5.506642, 2.730328, 18.077348], [2.754278, 0.004675, 6.042124], [2.754368, 6e-06, 14.090752], [-0.0021, 2.759442, 6.042169], [0.000132, 2.754506, 14.090752], [0.017729, 2.73713, 22.265714], [1.506687, 1.256474, 23.970275], [1.243878, 1.513764, 31.590357], [1.246305, 1.510268, 39.382336], [4.148785, 1.355895, 24.312665], [3.998378, 1.240736, 32.164865], [4.0004, 1.238604, 39.94625], [4.179262, 1.443392, 0.009844], [1.432177, 4.14653, 23.978614], [1.510622, 4.268264, 31.590357], [1.509854, 4.263187, 39.379572], [4.090186, 4.178139, 24.290864], [4.265122, 3.995236, 32.164865], [4.264551, 3.992508, 39.945139], [4.089371, 4.190401, -0.004259], [0.31637, 0.036007, 26.069382], [0.379071, 0.049131, 33.824611], [0.364676, 0.042259, 41.591376], [2.433896, 2.770569, 26.068422], [2.375429, 2.803631, 33.824611], [2.396395, 2.803933, 41.604119], [1.217198, 1.552111, 28.25067], [1.243878, 1.513764, 36.058865], [1.186558, 1.556307, 43.783322], [3.970856, 1.21312, 27.742891], [3.998378, 1.240736, 35.484358], [3.95483, 1.182124, 43.30124], [1.557444, 4.312359, 28.251967], [1.510622, 4.268264, 36.058865], [1.560526, 4.318089, 43.793218], [4.321169, 3.950963, 27.716452], [4.265122, 3.995236, 35.484358], [4.318431, 3.944641, 43.310414], [5.336874, 5.495408, 22.080174], [5.140428, 5.455211, 29.937463], [5.129929, 5.459869, 37.718612], [5.242201, 5.503198, 45.475062], [3.127954, 2.711255, 29.939748], [3.133571, 2.705369, 37.718612], [3.047881, 2.714621, 45.467064], [0.037867, -0.023104, 24.120445], [0.0, 0.0, 31.877611], [-0.002881, -0.004413, 39.652329], [2.749891, 2.731673, 24.12196], [2.7545, 2.7545, 31.877611], [2.758896, 2.750333, 39.656313], [2.755452, 2.778981, 0.066725], [-0.008206, 0.011728, 27.994959], [0.0, 0.0, 35.771611], [0.018241, -0.012852, 43.521317], [2.772758, 2.765514, 27.995414], [2.7545, 2.7545, 35.771611], [2.738396, 2.742838, 43.549416], [2.752392, 5.449271, 26.059684], [2.785178, 5.391273, 33.824611], [2.782915, 5.375119, 41.597601], [5.504605, 2.688203, 26.001286], [5.478322, 2.636773, 33.824611], [5.48461, 2.622055, 41.598221], [2.784227, -0.027768, 22.409835], [2.726086, 0.132382, 29.934858], [2.723822, 0.117727, 37.718612], [2.758136, 0.069267, 45.481702], [0.033084, 2.883638, 29.919666], [0.030678, 2.872227, 37.718612], [-0.022949, 2.808662, 45.481682]]}}, "run_times": ["r²SCAN relaxation of a strained layer in the DFT code, 2 runs (20 atoms): 37 s each on 16 vCPUs (AMD EPYC).", "r²SCAN bands and permittivity of a strained layer in the DFT code (20 atoms): 237 s on 16 vCPUs (AMD EPYC).", "r²SCAN, HSE06, dielectric-dependent hybrid and spin–orbit levels of a strained layer in the DFT code, 2 runs (20 atoms): 123 to 190 s each on 16 vCPUs (AMD EPYC).", "r²SCAN relaxation of a strained layer in the DFT code, 2 runs (20 atoms): 25 to 41 s each on 16 vCPUs (AMD EPYC, Intel Xeon).", "r²SCAN bands and permittivity of a strained layer in the DFT code (20 atoms): 50 s on 16 vCPUs (AMD EPYC).", "r²SCAN relaxation of the superlattice (120 atoms): 254 s on 16 vCPUs (Intel Xeon)."]}